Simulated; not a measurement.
{"formula": "Ca4GeP4", "space_group": "P4_2/nmc", "property": "point defect", "of": {"defect": "Ge on P's site"}, "method": {"name": "r²SCAN supercell at one k-point, searched from several starting structures in PBEsol, corrected for its size, and set against HSE06's band edges", "program": "VASP 6.6.1, with our DFT code for the band edges and the permittivity, and pydefect 0.10.1 for the correction"}, "notes": ["Charges from +3 to −1 were calculated, in a supercell of 54 atoms whose images lie 10.4 Å apart. There, at one mean-value k-point, away from Γ, VASP relaxed 17 defect structures with PBEsol, and then, with r²SCAN, the best at each charge that the defect held. A relaxation stops, often at its first step in the second functional, once it is predicted to gain under 4 meV more in the first or 8 meV in the second, and that gain is counted. One that runs out of steps may have up to 50 meV left. The size correction (after Kumagai and Oba) uses a static permittivity of 15.6 to 17.4 by axis, from our DFT code's perturbation theory with r²SCAN. That functional gives this crystal a direct gap of only 0.42 eV, so the permittivity is a rough one, from a coarse k-mesh that avoids the points of high symmetry."], "caution": "The crystal's structure or ground state is in some doubt; see the notes after the results.", "structure": {"origin_choice": 2, "cell": {"a": 8.295, "c": 6.191}, "sites": [["Ca", "8g", 0.25, 0.0184, 0.5696], ["Ge", "2a", 0.75, 0.25, 0.75], ["P", "8g", 0.25, 0.517, 0.0369]], "relaxed_in": "r²SCAN", "starting_structure": "a calculated one from the Alexandria database"}, "values": {"host_band_gap_eV": 0.81, "stable_charges": [3, 1, 0], "further_charges_may_be_stable": true, "transition_levels": [{"charges": "+3/+1", "above_valence_band_eV": 0.27, "below_conduction_band_eV": 0.54}, {"charges": "+1/0", "above_valence_band_eV": 0.29, "below_conduction_band_eV": 0.51}], "formation_energy_with_fermi_level_at_valence_band_top_eV": {"+3": 0.17, "+2": 0.95, "+1": 0.7, "0": 1.0, "-1": 2.01}, "formation_energy_with_fermi_level_in_mid_gap_eV": 1.0, "growth_for_these_energies": {"favours_the_defect": "most", "chemical_potentials_from_elements_at_0_K_eV": {"Ge": 0.0, "P": -0.87}, "in_equilibrium_with": ["the phases into which the crystal would decompose, in its place", "elemental Ge", "solid CaP from the Materials Project", "solid Ca₅P₄ (structure by analogy)"]}, "opposite_growth": {"chemical_potentials_from_elements_at_0_K_eV": {"Ge": 0.0, "P": -0.79}, "in_equilibrium_with": ["the phases into which the crystal would decompose, in its place", "elemental Ge", "solid CaP from the Materials Project", "solid Ca₃Ge₂P₄ from the Materials Project"], "adds_to_formation_energy_eV": 0.08}, "unpaired_electrons": {"+3": 0, "+1": null, "0": 1}}, "ground_state": {"method": "r²SCAN", "program": "our DFT code", "energy_above_hull_meV_per_atom": 26, "magnetic_order": "none"}, "notes_on_the_results": {"notes": ["Aligned by the mean electrostatic potential, HSE06's valence-band top lies 0.26 eV below r²SCAN's, and its conduction-band bottom 0.12 eV above r²SCAN's, whose gap is 0.43 eV with the supercell's settings. Unless it is said below, a deep level stays put while those edges move, so its depth changes by that edge's shift.", "The level (+3/+1) takes more than one electron at once (negative U), and there the charge +2 lies 0.51 eV higher. No negative state was found to be stable in the gap (though the crossing (0/−1) lies only 0.21 eV inside the conduction band).", "At a charge of 0, with one unpaired electron and 58% of the atoms' spin on one Ge, it has 1 Ge at 2.45 Å and 6 Ca at 2.98 to 3.29 Å, where P had 1 Ge at 2.34 Å and 6 Ca at 2.91 to 3.31 Å. At a charge of +1, it has 1 Ge at 2.46 Å and 6 Ca at 3.03 to 3.29 Å, where P had 1 Ge at 2.34 Å and 6 Ca at 2.91 to 3.31 Å. At a charge of +3, it has 3 P at 2.38 to 2.53 Å and 2 Ca at 2.79 to 3.06 Å, where P had 1 Ge at 2.34 Å and 6 Ca at 2.91 to 3.31 Å (of which 4 Ca are now 3.32 to 5.26 Å away and 1 Ge is now 2.99 Å away), and lies 2.2 Å off the site, and one Ca atom has moved 0.8 Å away from the defect's site.", "These energies put the crystal 21 meV per atom above its competing phases of other formulas, which is within the functional's error, so it is taken as level with them, which narrows the chemical potentials' range or fixes them.", "The spin isn't settled, since with two unpaired electrons the charge of +1 lies only about 0.03 eV higher than with none. That near the valence-band top, and at so high a charge, (+3/+1) may not lie in the gap at all, given the error of the correction for the cell's size. Not every starting structure settled in the search for a distortion that traps a hole at a charge of −1, so a lower state at a charge of 0 may have been missed.", "By a count of its electrons this Ge is a single acceptor, with a closed shell at a charge of −1. That misses being stable by no more than this method can err, so it may well be stable. Each charge's spin was chosen at a k-point that splits degenerate levels, and in PBEsol unless another came close there, so a higher one may be the true one. At a charge of +3 it has moved so far that it is really an interstitial beside a vacancy. Only the nearest neighbours are listed, so longer bonds may be left out.", "The remaining notes are on the crystal's structure and ground state.", "The crystal lies 26 meV per atom above another structure of this formula, one built by analogy with a form of Ca₄SiP₄, in space group P-43n.", "In r²SCAN, a gap as narrow as this crystal's is often half the real one, or less."], "on_the_method": {"known_error": "This sort of defect wasn't checked systematically, but donors' levels deeper than 0.1 eV were 0.4 eV from measured ones on average, and anion vacancies' 0.6 eV; formation energies were 0.5 eV off for Schottky and Frenkel pairs, nearly all in halides, and a like calculation of neutral oxygen vacancies was 0.8 eV off."}}, "run_times": {"this_property": ["Our DFT code, r²SCAN single point (18 atoms, 24 k-points): 12 s on 4 vCPUs (AMD EPYC).", "Our DFT code, HSE06 single point with band energies (18 atoms, 54 k-points, bands at 2 k-points): 2.9 min on 16 vCPUs (AMD EPYC).", "Our DFT code, r²SCAN single point with band energies (18 atoms, 54 k-points, bands at 4 k-points): 13 s on 4 vCPUs (AMD EPYC).", "Our DFT code, r²SCAN DFPT permittivity and Born charges with their ground state (18 atoms, 36 k-points): 2.4 min on 16 vCPUs (AMD EPYC).", "Our DFT code, r²SCAN DFPT Γ-point phonons with their ground state (18 atoms, 36 k-points): 11 min on 16 vCPUs (AMD EPYC).", "pydefect, finite-size charge corrections, 19 runs: 2 to 3 s each on 4 vCPUs (AMD EPYC), summing to 39 s.", "Its runs, timed or not, include those on the perfect crystal, and any on an element, but not those behind its hull of competing phases."]}}